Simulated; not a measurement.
{"formula": "SrY4Rh5", "space_group": "P4/mmm", "property": "orbital make-up of the electronic states", "method": {"name": "r²SCAN, with Löwdin's projections of the states", "program": "our DFT code", "known_error": "In our tests on 61 crystals, our DFT code and VASP agreed within 0.05 eV on a centre and 1 point on a share nine times in ten, but another choice of orbitals often changes a share by 10 to 60% of itself, and typically moves a centre by 0.1 eV, or by 0.3 for an early metal's d and 0.7 for a metal's p."}, "notes": ["Our DFT code projects the states on free atoms' orbitals, made orthogonal by Löwdin's method, and our own script averages over energy, so counts and shares are approximate.", "A shell's centre is the mean energy of the middle 80% of its filled states, over all its element's atoms, and its marks are the means around their 10% and 90% points. Its count includes its share of the bonds, so a formally empty shell has one too.", "Energies are from the Fermi level, and states are counted down to −12 eV, or −17 for Y 4d. A shell may have gaps between its marks, so its centre is a mean and needn't be a level. Weight in a distant band can pull a mark far out, and the centre too.", "Densities of states are of both spins, and are converged to about 5%, except beside narrow peaks and in dips. Those at the Fermi level are averaged over about 0.1 eV, so beside a steep edge they take in its tail.", "The rest of the states lies in shells that aren't named, such as most elements' outer s, or in no orbital, as between the atoms. Most metals' empty p shells aren't projected on, so their neighbours' counts and shares take in part of that weight.", "The empty d shell of Sr is projected on for the shares, and not for the counts.", "The d shells of Sr and Y are wide enough to take in part of the neighbours' states, so their weight in the filled states and at the Fermi level can be too high."], "values": {"filled_shells": {"Y 4d": {"electrons_per_atom": 2.0, "centre_eV": -2.42, "lower_mark_eV": -3.6, "upper_mark_eV": -0.7}, "Rh 4d": {"electrons_per_atom": 8.5, "centre_eV": -2.2, "lower_mark_eV": -3.2, "upper_mark_eV": -1.2}}, "states_at_the_fermi_level_per_eV_per_atom": 0.43, "mean_states_per_eV_per_atom_in_ranges_from_the_fermi_level": {"−1.5 to 0 eV": 0.73, "−0.3 to 0 eV": 0.4, "0 to 0.3 eV": 0.43, "0 to 1.5 eV": 0.53}, "shares_at_the_fermi_level_percent": {"Rh 4d": 43, "Y 4d": 27, "Sr 4d": 8, "the rest": 22}, "states_at_the_fermi_level_per_eV_per_atom_of_its_element": {"Sr 4d": 0.33, "Y 4d": 0.29, "Rh 4d": 0.37}}, "structure": {"cell": {"a": 3.439, "c": 17.396}, "sites": [["Sr", "1a", 0, 0, 0], ["Y", "2g", 0, 0, 0.2058], ["Y", "2g", 0, 0, 0.4022], ["Rh", "1d", 0.5, 0.5, 0.5], ["Rh", "2h", 0.5, 0.5, 0.1199], ["Rh", "2h", 0.5, 0.5, 0.3073]], "relaxed_in": "r²SCAN", "starting_structure": "a calculated one from the Alexandria database"}, "ground_state": {"method": "r²SCAN", "program": "our DFT code", "energy_above_hull_meV_per_atom": 32, "magnetic_order": "none"}, "notes_on_the_results": {"notes": ["Within 1.5 eV of the Fermi level the density of states, per eV and atom and averaged over about 0.1 eV, is highest (2.16) at the lower end of that range. Within 1.5 eV of the Fermi level it is lowest (0.40) at −0.20 eV."]}, "run_times": {"this_property": ["Our DFT code, r²SCAN single point with density of states, 2 runs (10 atoms, 300 k-points, 1,444-point k-mesh for the density of states): 20 s each on 16 vCPUs (AMD EPYC).", "Of these, the runs added for the analysis of the shells (methods run: r²SCAN) used 5.3 vCPU-minutes.", "Of these, the runs added for the analysis of the Fermi level (methods run: r²SCAN) used 5.3 vCPU-minutes.", "A calculation may also rest on runs that weren't added for it."]}}